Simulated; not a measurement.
{"formula": "ZnMoO4", "space_group": "P-1", "property": "orbital make-up of the electronic states", "method": {"name": "r²SCAN, with Löwdin's projections of the states", "program": "our DFT code", "known_error": "In our tests on 61 crystals, our DFT code and VASP agreed within 0.05 eV on a centre and 1 point on a share nine times in ten, but another choice of orbitals often changes a share by 10 to 60% of itself, and typically moves a centre by 0.1 eV, or by 0.3 for an early metal's d and 0.7 for a metal's p."}, "notes": ["Our DFT code projects the states on free atoms' orbitals, made orthogonal by Löwdin's method, and our own script averages over energy, so counts and shares are approximate.", "A shell's centre is the mean energy of the middle 80% of its filled states, over all its element's atoms, and its marks are the means around their 10% and 90% points. Its count includes its share of the bonds, so a formally empty shell has one too.", "What a shell has below the lowest energy that is counted, as in the 2s bands of N, O and F, is left out, so its count can be short.", "In our tests against measurement (in arXiv:1505.05245 and arXiv:2007.11150), r²SCAN put the d states of Zn and Cd 1.6 to 3.2 eV too high.", "Energies are from the valence-band top, and states are counted down to −12 eV, or −17 for Zn 3d. A shell may have gaps between its marks, so its centre is a mean and needn't be a level. Weight in a distant band can pull a mark far out, and the centre too.", "The shares of the highest filled and the lowest empty state are means over any states that are degenerate with them. Those within 0.3 eV can differ, since a flatter band nearby can outweigh that state.", "The rest of the states lies in shells that aren't named, such as most elements' outer s, or in no orbital, as between the atoms. Most metals' empty p shells aren't projected on, so their neighbours' counts and shares take in part of that weight.", "The remaining notes are on the crystal's structure and ground state.", "In a wide-gap oxide of Ti, V, Nb, Ta, Mo or W, the gap in r²SCAN is typically 0 to 15% below the measured edge of absorption, by our tests."], "structure": {"cell": {"a": 6.955, "b": 8.34, "c": 9.695, "alpha": 96.58, "beta": 107.02, "gamma": 101.71}, "sites": [["Zn", "2i", 0.0322, 0.1144, 0.2877], ["Zn", "2i", 0.2537, 0.6952, 0.9099], ["Zn", "2i", 0.4662, 0.3056, 0.512], ["Mo", "2i", 0.0226, 0.2964, 0.625], ["Mo", "2i", 0.3003, 0.3969, 0.1602], ["Mo", "2i", 0.4943, 0.0108, 0.2433], ["O", "2i", 0.0221, 0.123, 0.7141], ["O", "2i", 0.0487, 0.2681, 0.1432], ["O", "2i", 0.1425, 0.2723, 0.4837], ["O", "2i", 0.1523, 0.4805, 0.7531], ["O", "2i", 0.2347, 0.7005, 0.4612], ["O", "2i", 0.2546, 0.5619, 0.0725], ["O", "2i", 0.2643, 0.867, 0.7625], ["O", "2i", 0.3396, 0.9048, 0.0699], ["O", "2i", 0.3507, 0.1372, 0.3181], ["O", "2i", 0.441, 0.289, 0.0768], ["O", "2i", 0.4467, 0.4775, 0.3501], ["O", "2i", 0.4501, 0.135, 0.6465]], "relaxed_in": "r²SCAN", "starting_structure": "a measured one from the Crystallography Open Database"}, "values": {"filled_shells": {"Zn 3d": {"electrons_per_atom": 9.9, "centre_eV": -3.84, "lower_mark_eV": -5.1, "upper_mark_eV": -1.6}, "Mo 4d": {"electrons_per_atom": 3.4, "centre_eV": -3.8, "lower_mark_eV": -5.3, "upper_mark_eV": -2.1}, "O 2p": {"electrons_per_atom": 4.9, "centre_eV": -2.3, "lower_mark_eV": -5.0, "upper_mark_eV": -0.4}}, "shares_within_0.3_eV_of_the_valence_band_top_percent": {"O 2p": 82, "Zn 3d": 15, "Mo 4d": 1, "the rest": 2}, "shares_within_0.3_eV_of_the_conduction_band_bottom_percent": {"Mo 4d": 55, "O 2p": 32, "the rest": 13}, "shares_of_the_highest_filled_state_percent": {"O 2p": 80, "Zn 3d": 17, "Mo 4d": 1, "the rest": 2}, "shares_of_the_lowest_empty_state_percent": {"Mo 4d": 55, "O 2p": 29, "the rest": 16}}, "ground_state": {"method": "r²SCAN", "program": "our DFT code", "energy_above_hull_meV_per_atom": 0, "magnetic_order": "none"}, "run_times": {"this_property": ["Our DFT code, r²SCAN single point with density of states (36 atoms, 36 k-points, 378-point k-mesh for the density of states): 1.9 min on 16 vCPUs (AMD EPYC)."]}}